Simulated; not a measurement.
{"series": "Ions by the loss of NMe3 from Cu(NMe3)X, in the gas", "what_changes": "the ligand X", "about": "These values are gathered from the members' own records, and the series may have further members that aren't given here. A pair of members is compared in the methods that have both. The methods disagree on it if two put it in opposite orders, each by more than any stated margin, and it's otherwise too close to tell if one is within that margin. Signs are counted likewise. A percentage is null where the mean size is within the margin. Agreement between methods doesn't show that they're right.", "quantities": [{"quantity": "the threshold at 0 K of dissociative ionisation, in eV", "methods_and_checks": ["A threshold is the least energy that an electron has to bring for the parts at rest, with no barrier or resonance calculated, and a negative one means that the step gives out energy. Single points in PySCF, in a triple-zeta basis with diffuse functions (quadruple zeta for CCSD(T)), on ωB97X-D3(BJ) structures, with a shared spin–orbit shift and, unless the value is vertical, zero-point energy. A member may never have been made. Each ion has the lowest form that any start reached. Other isomers weren't searched for, and may lie lower. The check that follows covers only the members that are marked as within it. On 16 measured thresholds of dissociative ionisation (of halomethanes, three hydrides and three carbonyls), ωB97M-V is off by a mean of 0.25 eV (2.1%), which passes the limit of 3% that was set beforehand, as do its trends."], "members": [{"member": "e⁻ + CuCp(NMe3) → CuCp⁺ + NMe3 + 2 e⁻ (X = Cp)", "ωB97M-V": 9.03, "PBE0-D3(BJ)": 8.98, "r²SCAN-D4": 9.13, "B2GP-PLYP-D3(BJ)": 9.27}, {"member": "e⁻ + CuCl(NMe3) → CuCl⁺ + NMe3 + 2 e⁻ (X = Cl)", "note": "ωB97M-V is 0.47 eV from CCSD(T) for this value, so the main value is unsure.", "ωB97M-V": 11.87, "PBE0-D3(BJ)": 11.8, "r²SCAN-D4": 11.92, "B2GP-PLYP-D3(BJ)": 12.15, "CCSD(T)": 12.34}, {"member": "e⁻ + Cu(acac)(NMe3) → Cu(acac)⁺ + NMe3 + 2 e⁻ (X = acac, acetylacetonato)", "note": "The double hybrid lies 0.79 eV outside the other functionals' range for this value. Either side may be wrong, as where one determinant describes a species badly.", "ωB97M-V": 9.0, "PBE0-D3(BJ)": 8.75, "r²SCAN-D4": 8.7, "B2GP-PLYP-D3(BJ)": 9.8}], "agreement": {"margin": 0.05, "all methods": {"on_each_member's_sign": {"agree": 3, "disagree": 0}, "on_each_pair's_order": {"agree": 2, "disagree": 1}}, "PBE0-D3(BJ) against ωB97M-V": {"on_each_member's_sign": {"agree": 3, "disagree": 0}, "on_each_pair's_order": {"agree": 2, "disagree": 0, "too_close_to_tell": 1}, "mean_difference": -0.123, "mean_absolute_difference_as_percent_of_the_mean_size": 1.2, "mean_absolute_difference_in_changes_between_members_as_percent_of_their_mean_size": 7.0}, "r²SCAN-D4 against ωB97M-V": {"on_each_member's_sign": {"agree": 3, "disagree": 0}, "on_each_pair's_order": {"agree": 2, "disagree": 0, "too_close_to_tell": 1}, "mean_difference": -0.05, "mean_absolute_difference_as_percent_of_the_mean_size": 1.5, "mean_absolute_difference_in_changes_between_members_as_percent_of_their_mean_size": 13.9}, "B2GP-PLYP-D3(BJ) against ωB97M-V": {"on_each_member's_sign": {"agree": 3, "disagree": 0}, "on_each_pair's_order": {"agree": 2, "disagree": 0, "too_close_to_tell": 1}, "mean_difference": 0.44, "mean_absolute_difference_as_percent_of_the_mean_size": 4.4, "mean_absolute_difference_in_changes_between_members_as_percent_of_their_mean_size": 19.5}}}, {"quantity": "the threshold at 0 K of dissociative attachment, with the electron on what remains, in eV", "methods_and_checks": ["A threshold is the least energy that an electron has to bring for the parts at rest, with no barrier or resonance calculated, and a negative one means that the step gives out energy. Single points in PySCF, in a triple-zeta basis with diffuse functions (quadruple zeta for CCSD(T)), on ωB97X-D3(BJ) structures, with a shared spin–orbit shift and, unless the value is vertical, zero-point energy. A member may never have been made. Each ion has the lowest form that any start reached. Other isomers weren't searched for, and may lie lower. Thresholds of attachment aren't checked against measurements."], "members": [{"member": "e⁻ + CuCp(NMe3) → CuCp⁻ + NMe3 (X = Cp)", "note": "CuCp⁻ keeps 1 imaginary mode, of up to 67i cm⁻¹, which pushing the atoms that way didn't remove.", "ωB97M-V": 0.79, "PBE0-D3(BJ)": 0.67, "r²SCAN-D4": 0.73, "B2GP-PLYP-D3(BJ)": 0.88}, {"member": "e⁻ + CuCl(NMe3) → CuCl⁻ + NMe3 (X = Cl)", "ωB97M-V": 0.54, "PBE0-D3(BJ)": 0.46, "r²SCAN-D4": 0.53, "B2GP-PLYP-D3(BJ)": 0.7, "CCSD(T)": 0.87}, {"member": "e⁻ + Cu(acac)(NMe3) → Cu(acac)⁻ + NMe3 (X = acac, acetylacetonato)", "ωB97M-V": 0.97, "PBE0-D3(BJ)": 0.86, "r²SCAN-D4": 0.93, "B2GP-PLYP-D3(BJ)": 1.12}], "agreement": {"margin": 0.05, "all methods": {"on_each_member's_sign": {"agree": 3, "disagree": 0}, "on_each_pair's_order": {"agree": 3, "disagree": 0}}, "PBE0-D3(BJ) against ωB97M-V": {"on_each_member's_sign": {"agree": 3, "disagree": 0}, "on_each_pair's_order": {"agree": 3, "disagree": 0}, "mean_difference": -0.103, "mean_absolute_difference_as_percent_of_the_mean_size": 13.5, "mean_absolute_difference_in_changes_between_members_as_percent_of_their_mean_size": 9.3}, "r²SCAN-D4 against ωB97M-V": {"on_each_member's_sign": {"agree": 3, "disagree": 0}, "on_each_pair's_order": {"agree": 3, "disagree": 0}, "mean_difference": -0.0367, "mean_absolute_difference_as_percent_of_the_mean_size": 4.8, "mean_absolute_difference_in_changes_between_members_as_percent_of_their_mean_size": 11.6}, "B2GP-PLYP-D3(BJ) against ωB97M-V": {"on_each_member's_sign": {"agree": 3, "disagree": 0}, "on_each_pair's_order": {"agree": 3, "disagree": 0}, "mean_difference": 0.133, "mean_absolute_difference_as_percent_of_the_mean_size": 17.4, "mean_absolute_difference_in_changes_between_members_as_percent_of_their_mean_size": 16.3}}}]}